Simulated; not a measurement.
{"formula": "La3NbO7", "space_group": "Cmcm", "property": "core-level shift in X-ray photoemission", "of": {"line": "O 1s", "reference": "IrO₂, in space group 136"}, "method": {"name": "r²SCAN without spin–orbit coupling, with a core electron taken out of one atom in a supercell of 88 atoms, and the valence electrons relaxed (ΔSCF). Our own script subtracts the reference crystal's result", "program": "VASP 6.6.1, with our DFT code and pydefect 0.10.1 for a charged supercell's images", "known_error": "In our tests on 16 lines of oxides with a gap, 11 shifts were 0.4 to 1.5 eV above the measured ones, by 1.1 on average, and the others, which were Ti's and those of the narrow-gap Bi₂O₂Se, were up to 0.8 below them."}, "notes": ["The hole leaves the supercell charged. The screening part includes a correction of +0.40 eV for its periodic images, with the electrons' permittivity of 4.6 to 4.7 that our DFT code gives in r²SCAN.", "Counted from the valence band's top, as the known error's measurements of such crystals are too, a shift tells as much of that top as of the atom's charge. Counted from the Fermi level, as most spectra are, the line would lie higher by up to that top's real distance from the conduction band. The top is r²SCAN's, whose error differs between kinds of state, so a small shift between two crystals with unlike tops may be the functional's.", "The sites of O are numbered as the structure lists them, and a value without a site is the mean over its atoms.", "A positive shift is a higher binding energy than the reference's. The initial-state part is from the level's depth in the ground state, and the screening part is positive where the hole is screened less well than in the reference. Satellites, vibrations and surfaces are left out.", "The level's depth is from the crystal's own cell, and the screening part from two runs of the supercell with the same settings, with the hole and without. There the hole's atom is a species of its own, and the others may have softer PAW files.", "The reference was calculated at its measured structure.", "The remaining notes are on the crystal's structure and ground state.", "A measured crystal that otherwise matches it is reported with a distortion to a lower symmetry, which the calculated one lacks.", "In a wide-gap oxide of Ti, V, Nb, Ta, Mo or W, the gap in r²SCAN is typically 0 to 15% below the measured edge of absorption, by our tests."], "structure": {"cell": {"a": 11.195, "b": 7.56, "c": 7.785}, "sites": [["La", "4a", 0, 0, 0], ["La", "8g", 0.2258, 0.3004, 0.25], ["Nb", "4b", 0, 0.5, 0], ["O", "4c", 0, 0.4352, 0.25], ["O", "8g", 0.13, 0.0254, 0.25], ["O", "16h", 0.1244, 0.3148, 0.5339]], "relaxed_in": "r²SCAN", "starting_structure": "a calculated one from the Materials Project"}, "values": {"binding_energy_from_the_valence_band_top_eV": 527.53, "binding_energy_shift_eV": -2.47, "initial_state_part_eV": -3.69, "screening_part_eV": 1.22, "binding_energy_from_the_valence_band_top_by_site_eV": {"O1": 528.15, "O2": 527.28, "O3": 527.5}, "binding_energy_shift_by_site_eV": {"O1": -1.85, "O2": -2.72, "O3": -2.5}, "initial_state_part_by_site_eV": {"O1": -3.1, "O2": -4.03, "O3": -3.66}, "screening_part_by_site_eV": {"O1": 1.25, "O2": 1.31, "O3": 1.16}, "counted_from": "the valence band's top", "reference_counted_from": "the Fermi level"}, "ground_state": {"method": "r²SCAN", "program": "our DFT code", "energy_above_hull_meV_per_atom": 0, "magnetic_order": "none"}, "run_times": {"this_property": ["Our DFT code, r²SCAN DFPT permittivity and Born charges with their ground state (22 atoms, 36 k-points, 36-point k-mesh for the density and further k-points of its own for the field's response): 26 s on 16 vCPUs (AMD EPYC).", "pydefect, image-charge correction: 2 s on 4 vCPUs (AMD EPYC).", "Its runs, timed or not, include those on its reference."]}}